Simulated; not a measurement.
{"formula": "C16H16CoN2O4", "space_group": "P-1", "property": "magnetic ground state among collinear orders", "method": {"name": "r²SCAN+rVV10", "program": "dft", "known_error": "On insulators without a U in our tests, it told rightly whether a magnet has a net moment or is an antiferromagnet in 124 of 135, missed measured ordered moments by 0.4 μB on average, and gave an order to 9 of 22 that really have none. Its competing phases and elements may have used any of our builds. Put on one zero, their energies agreed within 0.13 meV per atom in nine of ten, but about one magnetic run in fifty ended in another state."}, "notes": ["The moments are spins alone, and a site's is that within a sphere whose radius is about 0.4 of its atom's shortest bond.", "A label such as N1 counts that element's sites, in the structure's order.", "Without a U, the gap in r²SCAN+rVV10 of a compound with moments on an open d shell can be several times too narrow."], "caution": "Some of these results are doubtful; see the notes after them.", "structure": {"cell": {"a": 7.815, "b": 9.339, "c": 10.459, "alpha": 110.61, "beta": 92.48, "gamma": 101.41}, "sites": [["N", "2i", 0.1417, 0.1723, 0.3247], ["N", "2i", 0.159, 0.7922, 0.9628], ["H", "2i", 0.0436, 0.9666, 0.6099], ["H", "2i", 0.0332, 0.3611, -0.0091], ["H", "2i", 0.0583, 0.7597, 0.3891], ["H", "2i", 0.0562, 0.5823, 0.2106], ["H", "2i", 0.2556, 0.2544, 0.7216], ["H", "2i", 0.325, 0.3293, 0.2765], ["H", "2i", 0.3293, 0.5531, 0.4919], ["H", "2i", 0.355, 0.7196, 0.6771], ["H", "2i", 0.3603, 0.9202, 0.8977], ["H", "2i", 0.3341, 0.0079, 0.6498], ["H", "2i", 0.354, 0.5832, 0.2027], ["H", "2i", 0.3673, 0.3883, 0.9738], ["H", "2i", 0.464, 0.123, 0.5702], ["H", "2i", 0.491, 0.5995, 0.3481], ["H", "2i", 0.5048, 0.2582, 0.9563], ["H", "2i", 0.4687, 0.5126, 0.818], ["Co", "2i", 0.1594, 0.9853, 0.1424], ["C", "2i", 0.037, 0.5276, 0.8073], ["C", "2i", 0.0299, 0.2687, 0.5416], ["C", "2i", 0.0369, 0.151, 0.4177], ["C", "2i", 0.0487, 0.6514, 0.931], ["C", "2i", 0.1378, 0.4188, 0.5744], ["C", "2i", 0.144, 0.547, 0.7077], ["C", "2i", 0.2294, 0.1603, 0.9388], ["C", "2i", 0.2433, 0.316, 0.3544], ["C", "2i", 0.2444, 0.4402, 0.4756], ["C", "2i", 0.2618, 0.6926, 0.7434], ["C", "2i", 0.2658, 0.8094, 0.8699], ["C", "2i", 0.3818, 0.2702, 0.9114], ["C", "2i", 0.3887, 0.2601, 0.763], ["C", "2i", 0.397, 0.9181, 0.2695], ["C", "2i", 0.4409, 0.1106, 0.6686], ["C", "2i", 0.4895, 0.5935, 0.242], ["O", "2i", 0.0968, 0.0986, 0.8493], ["O", "2i", 0.243, 0.1455, 0.0539], ["O", "2i", 0.245, 0.8354, 0.2596], ["O", "2i", 0.4193, 0.0271, 0.2216]], "relaxed_in": "r²SCAN+rVV10", "starting_structure": "a measured one from the Crystallography Open Database"}, "values": {"magnetic_order": "antiferromagnetic", "kind_of_order_is_decided_in_this_method": true, "net_moment_μB_per_formula_unit": 0.0, "site_moments_μB": {"N1": [0.03, -0.03], "N2": [0.03, -0.03], "Co": [2.56, -2.56], "O1": [0.03, -0.03], "O2": [0.04, -0.04], "O3": [0.03, -0.03], "O4": [0.05, -0.05]}, "list_of_orders": [{"order": "the ground state's order (spins opposed in all of the Co–Co pairs at 3.92 Å, none at 6.23 Å, all at 7.92 Å and none at 8.28 Å)", "energy_meV_per_magnetic_atom": -2.6}, {"order": "spins opposed in all of the Co–Co pairs at 3.92 Å, all at 6.23 Å, all at 7.92 Å and none at 8.28 Å", "energy_meV_per_magnetic_atom": -2.1}, {"order": "spins opposed in all of the Co–Co pairs at 3.92 Å, all at 6.23 Å, none at 7.92 Å and all at 8.28 Å", "energy_meV_per_magnetic_atom": -2.1}, {"order": "spins opposed in all of the Co–Co pairs at 3.92 Å, none at 6.23 Å, none at 7.92 Å and all at 8.28 Å", "energy_meV_per_magnetic_atom": -2.1}, {"order": "parallel spins", "energy_meV_per_magnetic_atom": 0}]}, "ground_state": {"method": "r²SCAN+rVV10", "program": "dft", "energy_above_hull_meV_per_atom": 158}, "notes_on_the_results": {"notes": ["By their coarse meshes of k-points, the list's energies can be several meV off.", "Its volume ends 5% smaller than in the measured structure from which it began. The calculation leaves out thermal and zero-point expansion.", "Spins are opposed in all of the Co–Co pairs at 3.92 Å. The spins form alternating (1 −1 2) layers, 4.3 Å apart.", "This is the lowest state found from 17 collinear starts. The list's distances and energies, per Co, are from rougher runs with fewer k-points, on the structure relaxed from parallel spins. With the two compared states relaxed and with the full k-points, this state lies 2.1 meV per Co below parallel spins. The list leaves out further states, from −1.4 up."]}}